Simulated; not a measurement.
{"formula": "Sr3Tl2Pb", "space_group": "Cmmm", "property": "plasma frequency and Fermi velocity", "method": {"name": "r²SCAN", "program": "The DFT code and BoltzTraP2 26.3.1", "known_error": "In our tests on 28 metals, its plasma frequencies missed the measured ones by 13% in the median and were mostly too high, most of all in the magnets Fe and FeSn, at 1.7 and 2.6 times the measured."}, "notes": ["BoltzTraP2 interpolated the bands from 1210 irreducible k-points. The sums over the Fermi surface are at 300 K, without spin–orbit coupling. The plasma frequency is Drude's, unscreened. All electrons are taken to have one mean free path λ, which isn't calculated. Correlations that make electrons heavier are left out."], "structure": {"cell": {"a": 5.805, "b": 17.584, "c": 3.989}, "sites": [["Sr", "2a", 0, 0, 0], ["Sr", "4i", 0, 0.336, 0], ["Tl", "4j", 0, 0.175, 0.5], ["Pb", "2c", 0.5, 0, 0.5]], "relaxed_in": "r²SCAN", "starting_structure": "a calculated one from the Alexandria database"}, "values": {"plasma_frequency_eV": 4.5, "rms_fermi_velocity_1e5_m_per_s": 7.03, "resistivity_times_mean_free_path_1e-16_ohm_m2": 18.3, "lowest_plasma_frequency_eV": 3.93, "highest_plasma_frequency_eV": 5.27, "resistivity_times_mean_free_path_along_best_axis_1e-16_ohm_m2": 15.2, "resistivity_times_mean_free_path_along_worst_axis_1e-16_ohm_m2": 21.1}, "ground_state": {"method": "r²SCAN", "program": "dft", "energy_above_hull_meV_per_atom": 22, "magnetic_order": "none"}, "notes_on_the_results": {"notes": ["The plasma frequency is 5.27 eV along c, 4.20 along a and 3.93 along b, with a root mean square of 4.50. On their own k-mesh, these sums have 0.53 states per eV and atom at the Fermi level.", "The resistivity times λ is 15.2 × 10⁻¹⁶ Ω m² along c, 19.8 along a and 21.1 along b, with a harmonic mean of 18.3."]}, "run_times": {"this_property": ["r²SCAN single point with band energies (6 atoms, 240 k-points, bands at 70 k-points): 20 s on 4 vCPUs (Intel Xeon).", "r²SCAN single point with band energies, 6 runs (6 atoms, 240 k-points): from 7 s (bands at 190 k-points) to 19 s (bands at 1,210 k-points) on 16 vCPUs (Intel Xeon), summing to 79 s.", "BoltzTraP2, band interpolation and Boltzmann transport, 4 runs (6 atoms, 5 bands): from 6 s (456 irreducible k-points) to 11 s (1,210 irreducible k-points) on 4 vCPUs (AMD EPYC), summing to 32 s.", "Together these used 25 vCPU-minutes."]}}